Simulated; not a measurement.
{"formula": "Ba6Mg7H26", "space_group": "Immm", "property": "orbital make-up of the electronic states", "method": {"name": "r²SCAN, with Löwdin's projections of the states", "program": "our DFT code", "known_error": "In our tests on 61 crystals, our DFT code and VASP agreed within 0.05 eV on a centre and 1 point on a share nine times in ten, but another choice of orbitals often changes a share by 10 to 60% of itself, and typically moves a centre by 0.1 eV, or by 0.3 for an early metal's d and 0.7 for a metal's p."}, "notes": ["Our DFT code projects the states on free atoms' orbitals, made orthogonal by Löwdin's method, and our own script averages over energy, so counts and shares are approximate.", "A shell's centre is the mean energy of the middle 80% of its filled states, over all its element's atoms, and its marks are the means around their 10% and 90% points. Its count includes its share of the bonds, so a formally empty shell has one too.", "Energies are from the valence-band top, and states are counted down to −12 eV, or −17 for Ba 5p. A shell may have gaps between its marks, so its centre is a mean and needn't be a level. Weight in a distant band can pull a mark far out, and the centre too.", "The shares of the highest filled and the lowest empty state are means over any states that are degenerate with them. Those within 0.3 eV can differ, since a flatter band nearby can outweigh that state.", "The rest of the states lies in shells that aren't named, such as most elements' outer s, or in no orbital, as between the atoms. Most metals' empty p shells aren't projected on, so their neighbours' counts and shares take in part of that weight.", "The empty d shell of Ba is projected on for the shares, and not for the counts.", "The d shell of Ba is wide enough to take in part of the neighbours' states, so its weight in the filled states can be too high.", "These states are calculated without spin–orbit coupling, which would split Ba 5p.", "The remaining notes are on the crystal's structure and ground state.", "The gap in r²SCAN is typically 20 to 30% too narrow, by our tests."], "values": {"filled_shells": {"Ba 5p": {"electrons_per_atom": 6.0, "centre_eV": -11.77, "lower_mark_eV": -12.1, "upper_mark_eV": -11.0}, "H 1s": {"electrons_per_atom": 1.7, "centre_eV": -1.87, "lower_mark_eV": -4.0, "upper_mark_eV": -0.6}}, "shares_within_0.3_eV_of_the_valence_band_top_percent": {"H 1s": 89, "Ba 5d": 7, "the rest": 4}, "shares_within_0.3_eV_of_the_conduction_band_bottom_percent": {"Ba 5d": 69, "H 1s": 5, "the rest": 27}, "shares_of_the_highest_filled_state_percent": {"H 1s": 94, "Ba 5d": 2, "the rest": 4}, "shares_of_the_lowest_empty_state_percent": {"Ba 5d": 70, "H 1s": 3, "the rest": 27}}, "structure": {"cell": {"a": 5.779, "b": 11.901, "c": 14.907}, "sites": [["Ba", "4i", 0, 0, 0.144], ["Ba", "8l", 0, 0.2407, 0.3525], ["Mg", "2b", 0, 0.5, 0.5], ["Mg", "4f", 0.2546, 0.5, 0], ["Mg", "4g", 0, 0.2415, 0], ["Mg", "4j", 0.5, 0, 0.2813], ["H", "4i", 0, 0, 0.4108], ["H", "4j", 0.5, 0, 0.129], ["H", "4j", 0.5, 0, 0.4132], ["H", "8l", 0, 0.2244, 0.127], ["H", "8n", 0.2497, 0.1147, 0], ["H", "8n", 0.2645, 0.3378, 0], ["H", "16o", 0.2311, 0.3878, 0.2455]], "relaxed_in": "r²SCAN", "starting_structure": "a calculated one from the Materials Project"}, "ground_state": {"method": "r²SCAN", "program": "our DFT code", "energy_above_hull_meV_per_atom": 0, "magnetic_order": "none"}, "notes_on_the_results": {"notes": ["The highest energy at which Ba 5p holds most of the states is −11.40 eV, and the next band begins 5.45 eV above that."]}, "run_times": {"this_property": ["Our DFT code, r²SCAN single point with density of states, 2 runs (39 atoms, 5×5×5 k-mesh, 11×11×11 k-mesh for the density of states): 1.7 to 1.8 min each on 16 vCPUs (AMD EPYC).", "Of these, the runs added for the analysis of the shells (methods run: r²SCAN) used 28 vCPU-minutes.", "Of these, the runs added for the analysis of the band edges (methods run: r²SCAN) used 27 vCPU-minutes.", "A calculation may also rest on runs that weren't added for it."]}}